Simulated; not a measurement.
{"formula": "Ba2TiGe2O8", "space_group": "P4bm", "property": "relaxed structure and ground state", "method": {"name": "PBEsol", "program": "dft", "in_general": "The crystal is relaxed with density functional theory in a plane-wave PAW code, using PBEsol, a GGA functional, with spin. DFT starts from a learned potential's guess (PET-MAD or PET-OMat) where that lies near the starting structure, and from the starting structure too where the guess goes far. A few collinear magnetic orders are tried wherever a moment survives, and the relaxation keeps the starting symmetry unless such an order lowers it. All this is at 0 K, for perfectly ordered crystals, without zero-point energy, spin–orbit coupling, a Hubbard U or long-range dispersion forces."}, "values": {"volume_Å3_per_atom": 15.67, "density_g_per_cm3": 4.86, "formation_energy_eV_per_atom": -2.53, "band_gap_eV": 3.8, "least_direct_gap_eV": 3.87, "magnetic_order": "none"}, "structure": {"cell": {"a": 8.733, "c": 5.342}, "sites": [["Ba", "4c", 0.1717, 0.6717, 0], ["Ti", "2a", 0, 0, 0.4363], ["Ge", "4c", 0.3676, 0.8676, 0.4756], ["O", "2a", 0, 0, 0.7517], ["O", "2b", 0.5, 0, 0.3344], ["O", "4c", 0.3724, 0.8724, 0.797], ["O", "8d", 0.081, 0.1979, 0.3211]], "relaxed_in": "PBEsol", "starting_structure": "a measured one from the Crystallography Open Database", "before_relaxation": {"space_group": "Cmm2", "cell": {"a": 12.292, "b": 12.31, "c": 5.366}, "sites": [["Ba", "4d", 0.1723, 0, 0], ["Ba", "4e", 0, 0.3277, 0.0007], ["Ti", "4c", 0.25, 0.25, 0.5377], ["Ge", "4d", 0.3695, 0, 0.5037], ["Ge", "4e", 0, 0.1325, 0.5142], ["O", "2a", 0, 0, 0.6548], ["O", "2b", 0, 0.5, 0.6348], ["O", "4c", 0.25, 0.25, 0.2177], ["O", "4d", 0.3734, 0, 0.189], ["O", "4e", 0, 0.1246, 0.1925], ["O", "8f", 0.1143, 0.1914, 0.6548], ["O", "8f", 0.1922, 0.3924, 0.6368]]}}, "measured": ["Measured at an unlisted temperature, in space group Cmm2: a = 12.292 Å, b = 12.310 Å and c = 5.366 Å (Nippon Kagaku Kaishi, page 1557, 1981; COD 1535735). The relaxed volume is 0.3% larger. The relaxed crystal is more symmetric than the measured one: its cell's shape differs by strains of up to 0.6%, and its atoms are displaced by up to 0.12 Å."], "notes_on_the_results": {"notes": ["Relaxed Ba₂TiGe₂O₈: space group P4bm, 26 atoms in the primitive cell, 15.67 Å³ per atom, 4.86 g/cm³", "The crystal began in space group Cmm2 with 26 atoms in the primitive cell, and ended within 0.03 Å of this higher symmetry.", "Neighbours: Ba has 10 O (8 at 2.70 to 3.02 and 2 at 3.50 Å) and 1 Ge at 3.51 Å [3 more O at 4.14 to 4.23 Å]. Ti has 5 O (1 at 1.68 and 4 at 1.97 Å) [TiO₅ square pyramid]. Ge has 4 O (1 at 1.72, 2 at 1.75 and 1 at 1.80 Å) [GeO₄ tetrahedron, angles 100 to 119°]. O1 has 1 Ti at 1.68 Å and 4 Ba at 3.50 Å. O2 has 2 Ge at 1.80 Å (130° apart) and 2 Ba at 2.77 Å. O3 has 1 Ge at 1.72 Å and 3 Ba (1 at 2.70 and 2 at 2.86 Å). O4 has 1 Ge at 1.75 Å, 1 Ti at 1.97 Å (Ge–O–Ti 133°) and 2 Ba at 2.77 and 3.02 Å. The shortest Ge–Ge distance is 3.27 Å, Ti–Ge 3.42 Å and Ba–Ti 3.99 Å.", "DFT ends in this structure both from the starting structure and from a learned potential's guess.", "Formation energy: −2.530 eV per atom, from bcc Ba (space group Im-3m), ω-Ti (space group P6/mmm; PBEsol puts this form 14 meV per atom lower than hcp Ti), Ge (space group Fd-3m) and O₂ molecules.", "Magnetism: no moments survive from a start with parallel spins.", "Band gap (PBEsol): 3.80 eV, indirect, from a point near k = (0.25, 0.25, 0) to Γ. At their nearest, the two edges' k-points lie 0.25 Å⁻¹ apart. The least direct gap is 3.87 eV, at Γ. Here k is in the reciprocal axes of the conventional cell."]}, "run_times": {"this_calculation": ["PBEsol single point, 3 runs (26 atoms): from 31 s (90 k-points) to 72 s (24 k-points, spin-polarised) on 4 vCPUs (Intel Xeon), summing to 2.9 min.", "PBEsol relaxation, 2 runs (26 atoms): 21 s (16 k-points, 5 steps) and 42 s (24 k-points, 8 steps) on 4 vCPUs (Intel Xeon).", "PBEsol single point with band energies, 2 runs (26 atoms, 24 k-points): 32 s (bands at 33 k-points) and 39 s (bands at 25 k-points) on 4 vCPUs (Intel Xeon).", "Together these used 21 vCPU-minutes."]}}